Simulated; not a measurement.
{"material": "amorphous Ge₃₉Sb₂₈Se₂₀Te₁₃", "nominal_atomic_percent": {"Ge": 39.0, "Sb": 28.0, "Se": 20.0, "Te": 13.0}, "how_its_cells_were_made": "A learned potential (a NEP) cooled 6 melts of about 100 atoms (starting temperature 1200 K) at 0.7 K/ps, under 0.3 GPa, and another, PET-MAD, annealed them. VASP, in r²SCAN+rVV10 without spin, then relaxed each glass's atoms and volume at 0 K. The melts were cooled under a load, which was chosen to bring six trial glasses near their measured densities. So fast a quench leaves more disorder than a real glass has, and the composition may really crystallise or unmix.", "cell": "Number 4 of 6. One cell's values scatter about the glass's.", "atoms_in_the_cell": {"Ge": 39, "Sb": 28, "Se": 20, "Te": 13}, "structure": {"method": "A learned potential's quench, last relaxed in r²SCAN+rVV10 by our DFT code.", "cubic_cell_side_angstrom": 14.361, "positions_angstrom": {"Ge": [[10.41, 6.75, 12.47], [3.32, 4.09, 2.43], [12.65, 9.46, 7.15], [2.47, 4.02, 13.26], [4.75, 7.45, 3.55], [1.43, 9.12, 2.21], [12.09, 1.69, 11.3], [1.44, 3.57, 10.95], [7.13, 11.45, 0.42], [7.97, 7.73, 1.17], [12.83, 6.06, 11.18], [4.04, 12.46, 1.95], [11.82, 6.09, 6.99], [0.27, 8.52, 13.53], [5.92, 1.94, 13.8], [5.59, 4.45, 1.35], [3.08, 7.25, 1.62], [8.51, 12.65, 13.16], [9.77, 7.53, 7.15], [6.96, 5.21, 6.42], [7.36, 9.13, 11.36], [11.81, 1.48, 0.28], [4.88, 4.51, 13.24], [0.09, 0.74, 8.72], [4.75, 11.97, 12.24], [7.06, 11.57, 11.5], [7.97, 6.3, 8.41], [10.46, 2.73, 12.96], [7.81, 2.3, 8.77], [14.17, 11.23, 8.2], [3.23, 12.01, 10.13], [8.21, 9.98, 2.01], [6.98, 7.66, 13.28], [1.04, 6.09, 13.27], [6.71, 6.26, 2.63], [11.91, 13.61, 6.33], [12.84, 13.26, 8.58], [1.35, 14.17, 4.93], [6.65, 8.34, 9.15]], "Sb": [[13.85, 14.1, 3.01], [11.12, 3.56, 7.43], [11.01, 13.65, 10.47], [9.93, 0.78, 8.23], [9.38, 4.33, 9.63], [4.53, 10.11, 4.05], [4.77, 12.31, 7.95], [12.35, 8.99, 4.46], [4.39, 6.02, 5.81], [8.62, 5.55, 4.33], [9.42, 4.31, 0.63], [1.98, 0.07, 10.57], [2.77, 8.3, 7.87], [10.58, 10.96, 13.35], [10.13, 13.75, 3.43], [14.09, 12.85, 12.06], [12.34, 12.02, 4.27], [3.3, 4.07, 9.02], [1.57, 11.02, 13.39], [12.0, 1.36, 4.58], [0.75, 6.06, 5.19], [14.02, 1.15, 13.16], [5.15, 9.64, 6.92], [5.88, 1.36, 10.36], [1.48, 9.99, 9.9], [7.18, 11.25, 4.16], [13.31, 3.11, 9.42], [5.68, 4.26, 10.6]], "Se": [[6.61, 13.04, 2.27], [1.38, 5.67, 2.59], [13.68, 8.38, 1.36], [4.99, 10.42, 14.16], [9.51, 13.25, 6.52], [1.09, 6.08, 10.78], [9.77, 9.03, 11.56], [7.02, 2.8, 6.55], [10.52, 10.33, 1.53], [8.13, 5.66, 12.56], [6.43, 2.26, 1.81], [10.43, 9.64, 8.03], [12.54, 5.97, 4.63], [4.7, 7.0, 13.43], [12.94, 8.52, 11.87], [1.25, 11.48, 1.61], [9.06, 8.08, 4.88], [10.89, 13.77, 0.91], [13.25, 5.0, 13.41], [13.58, 7.37, 8.01]], "Te": [[11.81, 3.32, 2.1], [10.46, 6.9, 0.93], [8.3, 1.33, 12.48], [3.88, 3.35, 4.83], [0.85, 1.86, 6.47], [0.88, 8.97, 4.85], [4.3, 7.59, 10.19], [2.04, 2.39, 0.91], [1.62, 12.05, 6.43], [4.11, 14.06, 13.8], [3.88, 1.36, 8.28], [7.39, 12.38, 9.09], [3.78, 14.32, 4.06]]}}, "density": {"method": "The volume that VASP's r²SCAN+rVV10 gave after the learned potential's quench.", "known_error": "It was about 4% under the measured density in 32 chalcogenide glasses and films.", "g_per_cm3": 5.31}, "thermal_conductivity": {"method": "Calculated by the harmonic theory of Allen and Feldman, in r²SCAN+rVV10 without spin, by our plane-wave PAW DFT code. That relaxed the cell's atoms again at its volume, to 0.003 eV/Å, and found its force constants by perturbation theory, at 300 eV and Γ. They were interpolated to 4×4×4 wavevectors. The long-ranged forces of the Born charges are left out in this cell, where the filled and empty levels at that k-point, which may be a defect's, lie within 0.5 eV, and the levels there are smeared by 0.05 eV. A mode's diffusivity sums its couplings to the others by the heat flux, and we gave that sum's delta function a Gaussian's standard deviation of 0.38 meV, which is four spacings of the lower half of the modes. The modes have Bose–Einstein statistics, and the structure is frozen at every temperature. Anharmonicity, the long free paths of sound waves, any electrons' heat and a film's interfaces are left out.", "known_error": "It usually reads low, and it failed its check on changes. For about 35 chalcogenide glasses and films at room temperature, it gave a median of about 0.75 of the measured value, and 0.6 to 1.15 for eight in ten. Most bulk selenides read about 0.7, as did Ge₂Sb₂Te₅, the best-measured film, while one laboratory's films and two Te-rich glasses mostly read high. It followed the changes among bulk Ge–Ga–Se glasses, but among like tellurides it did worse than assuming none. Other temperatures are unchecked, and many such glasses soften or crystallise below 600 K.", "at_300_k_w_per_m_k": 0.155, "along_x_y_and_z_at_300_k_w_per_m_k": [0.155, 0.152, 0.158], "by_temperature_w_per_m_k": {"100 K": 0.143, "150 K": 0.15, "200 K": 0.153, "250 K": 0.154, "300 K": 0.155, "400 K": 0.156, "500 K": 0.156, "600 K": 0.156}}, "run_times": ["r²SCAN+rVV10 relaxation, perturbation theory and Allen–Feldman sums in our DFT code (100 atoms): 1,000 s on 16 vCPUs (AMD EPYC)."]}